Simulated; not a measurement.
{"material": "amorphous SiO₂/largely crystalline HfO₂ with an oxide layer of 75% Ba and 25% La", "family": "dipole layers between amorphous silica and largely crystalline hafnia", "design": {"dopant": "Ba", "codopant": "La", "share": 25}, "added_cations_1e14_per_cm2": {"Ba": 5.44, "La": 1.81}, "method": "Learned potentials made this structure. NEP89 quenched the two films, and PET-MAD relaxed them, and then, with every mass set to 25 u, melted the middle of the stack at 5000 K, held it at 3200 K for 4.5 ps, cooled it to 1400 K in 9 ps and then to 100 K, and relaxed it. r²SCAN at 500 eV (PAW, Γ point, dipole correction) then relaxed it for up to 12 steps, towards 0.12 eV/Å. Atoms tagged 0 stayed where the potentials put them, and those tagged 2 moved as one body. The undoped stacks' and crystalline oxides' values were calculated beforehand in the DFT code, with the same PAW files. A threshold shift is the vacuum step of a blank, which is the same stack with a layer of HfO₂, less this stack's.", "check_against_measurements": "This method missed its check: for six elements, differences between mean shifts were 0.32 V off, where 0.25 was allowed and predicting no change gives 0.44. That supports a large change's direction, and not its size. The other quantities are unchecked. No measured shift was compared for Ba.", "limits": "There is no silicon channel, gate metal or fixed charge, and the layer was put at the interface by hand. The potentials have no explicit long-range electrostatics. PET-MAD's energies favour large dipoles more than r²SCAN's do, so it probably exaggerates differences between layers. The slab's free faces can set its gap. The melt's height is fixed by an assumed volume for each oxide, which the added thickness mostly repeats.", "note": "This is one small glass. Its step scatters from glass to glass by 0.6 to 1.2 V, depending on the layer, so only the mean of many is a prediction. A state's shares are as the DFT code divides it among the atoms, and another division would give other shares.", "zero_of_the_shifts": "The blank only adds HfO₂ to HfO₂, which should shift nothing, yet its vacuum step lies 0.26 ± 0.05 V from that of the stack with no layer, for an unknown cause. So the zero of these shifts is unsure by about that much, and those from the blank were mostly more negative than the measured ones.", "threshold_shift_of_all_cells_V": {"mean": -1.266, "standard_error": 0.076, "cells": 128, "mean_from_the_stack_with_no_layer": -1.001}, "r2SCAN": {"vacuum_step_hafnia_less_silica_eV": -1.191, "slab_gap_eV": 4.262, "highest_filled_state_shares": {"O": 0.93, "Si": 0.01, "Hf": 0.03, "Ba": 0.03, "La": 0.0}, "lowest_empty_state_shares": {"O": 0.57, "Si": 0.02, "Hf": 0.18, "Ba": 0.13, "La": 0.1}, "threshold_shift_V": -0.634, "largest_force_left_eV_per_angstrom": 0.171, "dopants": {"Ba": {"effective_coordination_number": 4.81, "oxygen_bond_angstrom": 2.707, "share_of_its_oxygens_on_Si": 0.76, "share_of_its_oxygens_on_Hf": 0.32}, "La": {"effective_coordination_number": 5.37, "oxygen_bond_angstrom": 2.434, "share_of_its_oxygens_on_Si": 0.44, "share_of_its_oxygens_on_Hf": 0.67}}, "Si_O_Si_bridges": 41, "oxygens_on_one_Si": 14, "O_O_bonds": 0}, "structure_from_the_learned_potentials": {"cell_angstrom": [10.5, 10.5, 30.0], "elements": "O Si O O O O O O Si Si O O O Si O O O Si O O Si O O O Si Si O Si Si Si Si O O O O O O Si Si O Si O Si O O O O O Si Si O O O Si O O O Si O O Si O Si O O Si Si O O O O O Hf O O O Hf O O O O O O O O O Hf O Hf O O O O O O O Hf O O O O O Hf O Hf O O O Hf O Hf Hf Hf O O O Hf O Hf Hf O O O Hf Hf O Hf O Hf O O Hf O O O Hf O Hf Hf Hf O Hf O O O Ba O Ba O La Ba La O O O Ba O O O Ba Ba", "tags": "11000011000111110101000110110001100010001001010111000100100101010110100021211122221122221212212211122111121222221212111121122122212211111212211111111111111111111", "positions_angstrom": [[9.721, 7.592, 12.792], [0.76, 1.141, 9.469], [7.84, 9.416, 5.885], [8.157, 5.403, 7.674], [1.144, 0.239, 6.132], [3.814, 4.537, 5.872], [3.327, 9.616, 12.012], [6.927, 0.877, 9.936], [5.002, 1.686, 6.407], [2.759, 5.348, 6.835], [5.724, 2.92, 5.661], [5.043, 3.366, 14.956], [4.336, 0.286, 9.878], [2.082, 0.565, 16.346], [9.776, 4.776, 12.646], [7.435, 7.727, 11.132], [7.448, 3.324, 9.182], [8.819, 8.468, 11.801], [1.737, 1.59, 8.254], [2.686, 9.763, 17.174], [8.158, 5.497, 6.046], [0.932, 2.723, 5.934], [3.029, 6.828, 6.253], [9.216, 4.958, 10.121], [7.022, 2.437, 10.498], [9.995, 9.21, 8.937], [9.811, 8.594, 10.422], [1.526, 2.823, 11.731], [6.322, 9.556, 6.451], [4.019, 7.942, 6.869], [8.679, 4.283, 8.724], [5.486, 5.845, 10.163], [8.3, 9.81, 12.497], [1.177, 5.092, 6.734], [6.14, 9.698, 8.069], [0.122, 8.522, 5.889], [0.668, 2.638, 13.141], [4.744, 5.787, 8.731], [5.435, 4.437, 6.116], [9.903, 0.354, 8.987], [6.374, 6.519, 11.436], [5.652, 0.36, 5.79], [0.051, 3.935, 6.511], [5.314, 6.961, 12.522], [9.838, 3.474, 7.906], [2.825, 1.789, 11.681], [8.956, 8.503, 7.925], [1.637, 0.028, 10.259], [10.348, 3.872, 13.89], [8.625, 4.431, 11.572], [4.578, 7.365, 8.305], [5.369, 8.294, 6.037], [9.338, 4.465, 5.558], [4.696, 1.938, 15.639], [8.583, 6.984, 5.646], [2.973, 9.179, 6.778], [2.042, 4.334, 11.669], [1.333, 9.26, 6.735], [5.412, 1.902, 7.952], [9.115, 3.271, 14.77], [9.041, 8.372, 6.303], [4.684, 2.27, 17.254], [1.845, 1.586, 6.634], [5.644, 2.723, 11.182], [5.596, 4.886, 7.678], [3.062, 0.284, 10.988], [5.66, 0.559, 8.952], [3.397, 1.702, 6.224], [0.679, 0.23, 15.674], [3.217, 5.222, 8.417], [0.969, 8.95, 8.292], [6.674, 5.241, 5.417], [6.57, 7.659, 24.157], [8.24, 9.378, 17.026], [0.026, 5.92, 24.53], [9.466, 5.957, 20.833], [8.242, 9.399, 19.062], [1.5, 2.263, 20.202], [2.468, 9.416, 24.577], [5.273, 9.408, 24.526], [2.787, 4.161, 22.753], [0.067, 4.172, 22.567], [4.175, 9.294, 20.909], [9.518, 0.657, 18.996], [2.469, 5.91, 24.571], [8.042, 0.662, 22.766], [6.568, 0.659, 24.153], [7.714, 9.413, 24.583], [0.446, 4.084, 20.453], [0.073, 0.663, 22.57], [6.741, 5.882, 20.628], [0.019, 2.424, 24.521], [2.792, 0.661, 22.762], [4.281, 7.614, 18.874], [5.323, 7.653, 22.568], [8.045, 7.666, 22.772], [2.989, 9.212, 19.127], [7.261, 5.23, 11.954], [7.02, 4.12, 18.795], [5.316, 4.158, 22.56], [2.462, 2.415, 24.572], [6.904, 0.636, 18.847], [5.544, 0.641, 20.458], [9.464, 9.345, 20.902], [3.27, 2.552, 18.816], [0.075, 7.677, 22.577], [4.31, 4.363, 18.907], [8.039, 4.167, 22.76], [3.907, 5.91, 23.044], [7.71, 2.412, 24.572], [9.157, 5.916, 23.056], [1.319, 4.165, 24.15], [2.952, 5.913, 19.354], [5.322, 0.655, 22.565], [9.611, 4.088, 18.99], [5.272, 5.904, 24.522], [5.661, 7.652, 20.451], [1.876, 1.819, 17.433], [0.304, 7.624, 20.43], [8.209, 5.931, 19.078], [5.268, 2.411, 24.519], [9.555, 7.665, 18.86], [1.802, 4.303, 18.689], [1.325, 7.666, 24.16], [1.319, 0.665, 24.155], [1.737, 7.504, 18.859], [3.908, 9.412, 23.049], [7.715, 5.909, 24.581], [9.152, 2.416, 23.047], [4.202, 5.944, 20.942], [0.024, 9.424, 24.541], [3.903, 2.412, 23.042], [4.189, 2.492, 20.783], [6.712, 2.386, 20.675], [6.708, 9.414, 20.605], [8.169, 2.316, 19.191], [8.454, 2.456, 17.175], [6.565, 4.16, 24.148], [0.254, 0.694, 20.528], [9.161, 9.416, 23.061], [2.793, 7.664, 22.765], [5.65, 4.154, 20.44], [4.012, 0.543, 19.092], [9.474, 2.42, 20.936], [8.456, 5.674, 17.032], [4.462, 4.211, 12.634], [0.537, 2.382, 10.484], [1.221, 6.802, 11.583], [0.735, 4.69, 14.96], [7.073, 3.958, 16.304], [8.862, 0.658, 14.724], [0.136, 3.471, 16.904], [1.501, 5.848, 20.767], [3.272, 1.14, 15.335], [1.44, 9.56, 20.331], [5.692, 9.647, 12.58], [8.268, 2.836, 11.537], [7.008, 7.642, 18.847], [5.898, 0.896, 15.205], [5.656, 9.68, 16.986], [9.986, 7.754, 16.222]]}, "structure_after_r2SCAN": {"cell_angstrom": [10.5, 10.5, 30.0], "elements": "O Si O O O O O O Si Si O O O Si O O O Si O O Si O O O Si Si O Si Si Si Si O O O O O O Si Si O Si O Si O O O O O Si Si O O O Si O O O Si O O Si O Si O O Si Si O O O O O Hf O O O Hf O O O O O O O O O Hf O Hf O O O O O O O Hf O O O O O Hf O Hf O O O Hf O Hf Hf Hf O O O Hf O Hf Hf O O O Hf Hf O Hf O Hf O O Hf O O O Hf O Hf Hf Hf O Hf O O O Ba O Ba O La Ba La O O O Ba O O O Ba Ba", "tags": "11000011000111110101000110110001100010001001010111000100100101010110100021211122221122221212212211122111121222221212111121122122212211111212211111111111111111111", "positions_angstrom": [[9.927, 7.384, 12.666], [0.763, 1.145, 9.462], [7.84, 9.416, 5.885], [8.157, 5.403, 7.674], [1.144, 0.239, 6.132], [3.814, 4.537, 5.872], [3.307, 9.418, 11.821], [6.934, 0.843, 9.906], [5.002, 1.686, 6.407], [2.759, 5.348, 6.835], [5.724, 2.92, 5.661], [5.211, 2.47, 14.75], [4.341, 0.195, 9.797], [2.624, -0.638, 15.996], [9.768, 4.472, 12.771], [7.57, 7.464, 11.04], [7.448, 3.324, 9.182], [8.933, 8.204, 11.709], [1.737, 1.59, 8.254], [3.261, 8.58, 16.832], [8.158, 5.497, 6.046], [0.932, 2.723, 5.934], [3.029, 6.828, 6.253], [9.242, 4.879, 10.15], [7.04, 2.397, 10.47], [9.995, 9.21, 8.937], [9.904, 8.495, 10.369], [1.73, 2.809, 11.6], [6.322, 9.556, 6.451], [4.019, 7.942, 6.869], [8.679, 4.283, 8.724], [5.463, 5.808, 10.176], [8.374, 9.53, 12.393], [1.177, 5.092, 6.734], [6.14, 9.698, 8.069], [0.122, 8.522, 5.889], [0.965, 2.421, 12.999], [4.744, 5.787, 8.731], [5.435, 4.437, 6.116], [9.903, 0.354, 8.987], [6.434, 6.365, 11.44], [5.652, 0.36, 5.79], [0.051, 3.935, 6.511], [5.442, 6.863, 12.572], [9.838, 3.474, 7.906], [2.974, 1.71, 11.533], [8.956, 8.503, 7.925], [1.604, 0.002, 10.249], [10.489, 3.439, 13.818], [8.688, 4.284, 11.589], [4.578, 7.365, 8.305], [5.369, 8.294, 6.037], [9.338, 4.465, 5.558], [5.107, 0.971, 15.332], [8.583, 6.984, 5.646], [2.973, 9.179, 6.778], [2.241, 4.324, 11.637], [1.333, 9.26, 6.735], [5.412, 1.902, 7.952], [9.436, 2.491, 14.6], [9.041, 8.372, 6.303], [5.173, 1.088, 16.957], [1.845, 1.586, 6.634], [5.659, 2.669, 11.152], [5.596, 4.886, 7.678], [3.082, 0.182, 10.896], [5.664, 0.552, 8.926], [3.397, 1.702, 6.224], [1.282, -1.074, 15.263], [3.217, 5.222, 8.417], [0.969, 8.95, 8.292], [6.674, 5.241, 5.417], [7.172, 6.406, 23.831], [8.692, 8.218, 16.714], [0.628, 4.667, 24.205], [10.06, 4.72, 20.516], [8.754, 8.169, 18.73], [2.051, 1.017, 19.86], [3.07, 8.164, 24.252], [5.875, 8.155, 24.201], [3.389, 2.908, 22.428], [0.669, 2.919, 22.242], [4.739, 8.048, 20.567], [10.056, -0.59, 18.674], [3.071, 4.658, 24.246], [8.644, -0.591, 22.44], [7.17, -0.593, 23.828], [8.316, 8.16, 24.258], [1.017, 2.86, 20.144], [0.675, -0.59, 22.245], [7.303, 4.642, 20.327], [0.621, 1.171, 24.196], [3.394, -0.592, 22.437], [4.838, 6.366, 18.538], [5.925, 6.4, 22.243], [8.647, 6.413, 22.447], [3.561, 7.971, 18.771], [7.292, 5.055, 11.964], [7.567, 2.872, 18.515], [5.918, 2.905, 22.235], [3.064, 1.163, 24.247], [7.429, -0.568, 18.518], [6.094, -0.587, 20.128], [10.042, 8.108, 20.582], [3.769, 1.322, 18.509], [0.677, 6.424, 22.252], [4.839, 3.118, 18.599], [8.641, 2.914, 22.435], [4.509, 4.658, 22.718], [8.312, 1.16, 24.246], [9.759, 4.663, 22.731], [1.921, 2.912, 23.825], [3.516, 4.688, 19.039], [5.924, -0.598, 22.24], [10.152, 2.868, 18.707], [5.874, 4.651, 24.197], [6.217, 6.418, 20.12], [2.379, 0.637, 17.043], [0.87, 6.407, 20.091], [8.757, 4.714, 18.798], [5.87, 1.158, 24.194], [10.103, 6.451, 18.535], [2.325, 3.084, 18.368], [1.927, 6.413, 23.835], [1.921, -0.588, 23.83], [2.29, 6.27, 18.525], [4.51, 8.159, 22.724], [8.317, 4.656, 24.256], [9.754, 1.164, 22.722], [4.777, 4.707, 20.616], [0.626, 8.171, 24.216], [4.505, 1.159, 22.717], [4.75, 1.248, 20.462], [7.276, 1.144, 20.374], [7.268, 8.191, 20.282], [8.73, 1.077, 18.888], [9.03, 1.266, 16.871], [7.167, 2.908, 23.823], [0.803, -0.56, 20.196], [9.763, 8.164, 22.736], [3.395, 6.411, 22.44], [6.203, 2.911, 20.122], [4.552, -0.677, 18.764], [10.05, 1.174, 20.613], [8.946, 4.458, 16.785], [4.589, 4.004, 12.794], [0.637, 2.436, 10.421], [1.683, 7.114, 11.489], [0.865, 4.192, 14.957], [7.5, 2.8, 16.084], [9.413, -0.313, 14.616], [0.608, 2.478, 16.628], [2.083, 4.619, 20.452], [3.836, -0.044, 14.983], [2.007, 8.337, 19.957], [5.817, 9.622, 12.379], [8.31, 2.699, 11.48], [7.56, 6.402, 18.548], [6.448, 0.15, 14.847], [6.168, 8.729, 16.526], [10.522, 6.641, 15.883]]}, "run_times": ["melt and quench of 2 cells with the learned potential PET-MAD, 64 runs (161 atoms): 2,527 to 5,559 s each on 4 vCPUs (AMD EPYC, Intel Xeon).", "r²SCAN relaxation, 128 runs (161 atoms): 138 to 1,475 s each on 16 vCPUs (AMD EPYC, Intel Xeon).", "HSE06 single point, 4 runs (161 atoms): 414 to 770 s each on 16 vCPUs (AMD EPYC, Intel Xeon)."]}